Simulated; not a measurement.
{"formula": "Ti2Fe2IrPtGa2", "space_group": "P-4m2", "property": "relaxed structure and formation energy", "method": {"name": "r²SCAN", "program": "dft", "known_error": "On magnetic metals in our tests, it missed measured formation enthalpies by 0.08 eV per atom and volumes by 2% on average. Its competing phases and elements may have used any of our builds. Put on one zero, their energies agreed within 0.13 meV per atom in nine of ten, but about one magnetic run in fifty ended in another state."}, "notes": ["A learned potential took the relaxation's first steps, and DFT finished it. No distortion of lower symmetry was looked for, except any that an order of spins or orbitals brings, so the crystal may be unstable against one.", "The values with spin–orbit coupling rest on a further run, with no atom moved and the spins started along c. All the others leave it out.", "The hull is built from a list of measured and predicted phases of these elements, in the same method. Most of those were relaxed by a learned potential and then loosely by DFT, which in a few left the potential's cell as it was.", "In our tests the cohesive energies of 22 transition metals missed by 0.4 eV per atom on average, and a compound carries its elements' errors in proportion.", "The states at the Fermi level are averaged over about 0.1 eV.", "A label such as Fe1 counts that element's sites, in the structure's order.", "Our list of phases has no other structure of this formula, so none was compared.", "r²SCAN puts the magnetic metals Cr, Fe and Co too low in energy beside many of their compounds, so one that has been made can seem unstable, most of all where that element is among its competing phases. In our tests, the formation energies of CoSb, Co₂P, Zr₂Co, HfCo₂, FeGe, FeSi and Cr₃Si lay about 0.1 to 0.2 eV per atom above measured ones, but those of Pt's alloys with Cr or Fe (CrPt₃, FePt, FePt₃ and Fe₃Pt) lay about as far below.", "r²SCAN can give a metal moments that are too large, or that the real one lacks, and can choose the wrong order."], "caution": "Some of these results are doubtful; see the notes after them.", "structure": {"cell": {"a": 4.234, "c": 6.121}, "sites": [["Ti", "2g", 0, 0.5, 0.2451], ["Fe", "1a", 0, 0, 0], ["Fe", "1c", 0.5, 0.5, 0.5], ["Ir", "1b", 0.5, 0.5, 0], ["Pt", "1d", 0, 0, 0.5], ["Ga", "2g", 0, 0.5, 0.751]], "relaxed_in": "r²SCAN", "before_relaxation": {"source": "a calculated one from the Open Quantum Materials Database", "space_group": "P-4m2", "cell": {"a": 4.265, "c": 6.047}, "sites": [["Ti", "2g", 0, 0.5, 0.2454], ["Fe", "1a", 0, 0, 0], ["Fe", "1c", 0.5, 0.5, 0.5], ["Ir", "1b", 0.5, 0.5, 0], ["Pt", "1d", 0, 0, 0.5], ["Ga", "2g", 0, 0.5, 0.7514]]}}, "values": {"formation_energy_eV_per_atom": -0.609, "energy_above_hull_meV_per_atom": 56, "cohesive_energy_eV_per_atom": 5.26, "band_gap_eV": 0.0, "states_at_fermi_level_per_eV_per_atom": 0.27, "unenhanced_sommerfeld_coefficient_mJ_per_K2_per_mol_of_atoms": 0.64, "density_g_per_cm3": 11.11, "volume_Å3_per_atom": 13.72, "magnetic_order": "antiferromagnetic", "kind_of_order_is_decided_in_this_method": true, "net_moment_μB_per_formula_unit": 0.0, "formation_energy_with_spin_orbit_eV_per_atom": -0.603, "band_gap_with_spin_orbit_eV": 0.0, "states_at_fermi_level_with_spin_orbit_per_eV_per_atom": 0.28, "dimensions_of_bonding": 3, "is_polar": false, "nearest_neighbours_Å": {"Ti–Fe": 2.59, "Ti–Ir": 2.59, "Fe–Ga": 2.61, "Pt–Ga": 2.62}, "neighbours": {"Ti": "4 Fe (2 at 2.59 and 2 at 2.63 Å), 2 Ir at 2.59 Å, 2 Pt at 2.63 Å and 6 Ga (4 at 2.99, 1 at 3.02 and 1 at 3.10 Å)", "Fe1": "4 Ti at 2.59 Å, 4 Ga at 2.61 Å, 4 Ir at 2.99 Å and 2 Pt at 3.06 Å", "Fe2": "4 Ga at 2.62 Å, 4 Ti at 2.63 Å, 4 Pt at 2.99 Å and 2 Ir at 3.06 Å", "Ir": "4 Ti at 2.59 Å, 4 Ga at 2.61 Å and 6 Fe (4 at 2.99 and 2 at 3.06 Å)", "Pt": "4 Ga at 2.62 Å, 4 Ti at 2.63 Å and 6 Fe (4 at 2.99 and 2 at 3.06 Å)", "Ga": "4 Fe (2 at 2.61 and 2 at 2.62 Å), 2 Ir at 2.61 Å, 2 Pt at 2.62 Å and 6 Ti (4 at 2.99, 1 at 3.02 and 1 at 3.10 Å)"}, "lowest_mixture_of_other_formulas": [{"formula": "TiIrGa", "space_group": "P-62m", "share_of_atoms": 0.375, "formation_energy_eV_per_atom": -0.865, "structure_is_from": "Alexandria"}, {"formula": "TiPtGa", "space_group": "P-62c", "share_of_atoms": 0.375, "formation_energy_eV_per_atom": -0.909, "structure_is_by_analogy": true}, {"formula": "Fe", "share_of_atoms": 0.25}], "energy_above_that_mixture_meV_per_atom": 56}, "notes_on_the_results": {"notes": ["The formation energy is relative to ω-Ti (lower in r²SCAN than its usual form), ferromagnetic bcc Fe, fcc Ir, fcc Pt and α-Ga.", "In its magnetic order, a distortion shifts atoms by up to 0.02 Å, which is averaged out in the structure that is given.", "It has no gap, as the valence and conduction bands overlap, by at least 0.50 eV.", "With spin–orbit coupling it has no gap, as the valence and conduction bands overlap by at least 0.48 eV. Without it there is none, as they overlap by at least 0.50 eV. The two overlaps come from different k-points, so a change in them needn't all be the coupling's."]}, "run_times": {"relaxation_and_ground_state": ["The learned potential PET-OMat, first guess at the structure, which DFT may not use (8 atoms): 8 s on 4 vCPUs (AMD EPYC).", "r²SCAN single point, 5 runs (8 atoms, spin-polarised): from 40 s (96 k-points) to 71 s (392 k-points, light settings) on 4 vCPUs (AMD EPYC), summing to 5.1 min.", "r²SCAN single point (16 atoms, 196 k-points, spin-polarised, light settings): 29 s on 16 vCPUs (AMD EPYC).", "r²SCAN relaxation, 11 runs (spin-polarised): from 19 s (8 atoms, 384 k-points, 7 steps) to 2.7 min (32 atoms, 100 k-points, 8 steps) on 16 vCPUs (AMD EPYC), summing to 12 min.", "r²SCAN single point, 11 runs (8 atoms): from 11 s (392 k-points, light settings) to 62 s (864 k-points, spin-polarised) on 4 vCPUs (AMD EPYC), summing to 6.2 min.", "r²SCAN single point, 17 runs (spin-polarised): from 15 s (16 atoms, 200 k-points, light settings) to 2.8 min (32 atoms, 216 k-points) on 16 vCPUs (AMD EPYC), summing to 14 min.", "r²SCAN single point with band energies, 3 runs (32 atoms, 216 k-points, spin-polarised): from 2.7 min (bands at 17 k-points) to 3.9 min (bands at 116 k-points) on 16 vCPUs (AMD EPYC), summing to 9.8 min.", "r²SCAN single point with density of states (32 atoms, 54 k-points, 432-point k-mesh for the density of states, spin-polarised): 1.8 min on 16 vCPUs (AMD EPYC).", "r²SCAN+SOC single point with density of states (32 atoms, 54 k-points, 432-point k-mesh for the density of states): 4.3 min on 16 vCPUs (AMD EPYC).", "r²SCAN+SOC single point with band energies (32 atoms, 54 k-points, bands at 16 k-points): 2.8 min on 16 vCPUs (AMD EPYC).", "Together these used 13 vCPU-hours."]}}